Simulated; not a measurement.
{"formula": "Ag2HgSiS4", "space_group": "Pmn2_1", "property": "self-trapping of a carrier as a small polaron", "of": {"carrier": "electron"}, "method": {"name": "r²SCAN supercell at one k-point, searched from several distortions in PBEsol, with the carrier's self-interaction avoided by taking its energy from an orbital of the distorted, neutral cell and its forces from a run with a twentieth of it, and corrected for the cell's size", "program": "VASP 6.6.1, with our DFT code for the permittivities, and pydefect 0.10.1 for the correction", "known_error": "In 34 cases in oxides and halides, of which only three were free holes, it agreed with measurement on whether a carrier traps itself."}, "notes": ["A starting distortion around a single atom was calculated for Hg, and for no other element.", "Only a few of the crystal's bonds and sites were distorted, so a trap elsewhere isn't ruled out.", "The values leave out spin–orbit coupling.", "The remaining notes are on the crystal's structure and ground state.", "r²SCAN puts Cu's and Ag's filled d levels too high, so such a compound's gap is typically 0.6 to 1.1 eV too narrow, and can close."], "structure": {"cell": {"a": 7.665, "b": 7.04, "c": 6.636}, "sites": [["Ag", "4b", 0.2412, 0.1707, 0], ["Hg", "2a", 0, 0.3673, 0.4858], ["Si", "2a", 0, 0.6756, 0.9825], ["S", "2a", 0, 0.3913, 0.8726], ["S", "2a", 0, 0.6852, 0.3037], ["S", "4b", 0.2252, 0.827, 0.8778]], "relaxed_in": "r²SCAN", "starting_structure": "a guess, made by putting other elements into another crystal's structure, and relaxing or resizing it with learned potentials"}, "values": {"trapping_energy_eV": 0.0}, "ground_state": {"method": "r²SCAN", "program": "our DFT code", "energy_above_hull_meV_per_atom": 0, "magnetic_order": "none"}, "notes_on_the_results": {"notes": ["The supercell has 48 atoms, and its images lie 9.7 Å apart. In that cell, at one mean-value k-point, away from Γ, VASP relaxed one starting distortion with PBEsol, in which it never bound the electron, and then that one with r²SCAN. In r²SCAN, at that k-point, the undistorted cell's lowest empty orbital is 52% on S, 31% on Hg and 13% on Ag, counting only what lies within spheres about the atoms, which would miss much of it if it is s-like.", "No self-trapped electron was found. Held on a single Hg (one with 4 S neighbours), it costs 0.39 eV more than a free electron at the conduction-band bottom, and is on the verge of spreading out. So the trapping energy is given as 0. A large polaron, wider than the cell, isn't ruled out."]}, "run_times": {"this_property": ["Our DFT code, r²SCAN single point (16 atoms, 36 k-points): 14 s on 4 vCPUs (AMD EPYC).", "Our DFT code, r²SCAN DFPT Γ-point phonons, permittivity and Born charges with their ground state (16 atoms, 72 k-points, 294-point k-mesh for the density and further k-points of its own for the field's response): 4.0 min on 16 vCPUs (AMD EPYC).", "Our DFT code, r²SCAN DFPT Γ-point phonons with their ground state (16 atoms, 250 k-points): 3.8 min on 16 vCPUs (AMD EPYC).", "pydefect, finite-size charge corrections: 4 s on 4 vCPUs (AMD EPYC)."]}}